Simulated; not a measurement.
{"formula": "MgZr4Co2In4", "space_group": "P2/m", "property": "plasma frequency and Fermi velocity", "method": {"name": "r²SCAN", "program": "The DFT code and BoltzTraP2 26.3.1", "known_error": "In our tests on 28 metals, its plasma frequencies missed the measured ones by 13% in the median and were mostly too high, most of all in the magnets Fe and FeSn, at 1.7 and 2.6 times the measured."}, "notes": ["BoltzTraP2 interpolated the bands from 2541 irreducible k-points. The sums over the Fermi surface are at 300 K, without spin–orbit coupling. The plasma frequency is Drude's, unscreened. All electrons are taken to have one mean free path λ, which isn't calculated. Correlations that make electrons heavier are left out.", "These are the figures of the magnetic order that is given, and can change much with that order.", "The remaining notes are on the crystal's structure and ground state.", "r²SCAN puts the magnetic metals Cr, Fe and Co too low in energy beside many of their compounds, so one that has been made can seem unstable, most of all where that element is among its competing phases.", "r²SCAN can give a metal moments that are too large, or that the real one lacks, and can choose the wrong order."], "values": {"plasma_frequency_eV": 2.46, "rms_fermi_velocity_1e5_m_per_s": 2.98, "resistivity_times_mean_free_path_1e-16_ohm_m2": 26.4, "lowest_plasma_frequency_eV": 1.8, "highest_plasma_frequency_eV": 3.14, "resistivity_times_mean_free_path_along_best_axis_1e-16_ohm_m2": 17.7, "resistivity_times_mean_free_path_along_worst_axis_1e-16_ohm_m2": 43.3, "spin_polarisation_of_current_percent": 3}, "structure": {"cell": {"a": 7.592, "b": 3.27, "c": 9.023, "beta": 92.75}, "sites": [["Mg", "1a", 0, 0, 0], ["Zr", "2n", 0.2949, 0.5, 0.5628], ["Zr", "2n", 0.328, 0.5, 0.1583], ["Co", "2m", 0.4296, 0, 0.3671], ["In", "2m", 0.0464, 0, 0.3275], ["In", "2m", 0.3328, 0, 0.8613]], "relaxed_in": "r²SCAN", "starting_structure": "a calculated one, made by putting other elements into a structure from the Materials Project or the Crystallography Open Database and relaxing it with the learned potential PET-OMat"}, "ground_state": {"method": "r²SCAN", "program": "dft", "energy_above_hull_meV_per_atom": 39, "magnetic_order": "ferrimagnetic"}, "notes_on_the_results": {"notes": ["The plasma frequency is 3.14 eV along b, 2.24 at 8° from the normal to the ab plane and 1.80 at 8° from a, with a root mean square of 2.46.", "The resistivity times λ is 17.7 × 10⁻¹⁶ Ω m² along b, 29.4 at 5° from the normal to the ab plane and 43.3 at 5° from a, with a harmonic mean of 26.4.", "The mean plasma frequency is 1.77 eV for the majority spin and 1.71 eV for the minority spin, which add in squares. In these sums the two spins have 0.27 and 0.25 states per eV and atom, with root-mean-square velocities of 2.97 and 2.99 × 10⁵ m/s. With one relaxation time, the current's spin polarisation is 3%, in favour of the majority spin."]}, "run_times": {"this_property": ["r²SCAN single point with band energies, 16 runs (22 atoms, 208 k-points, spin-polarised): from 2.0 min (bands at 132 k-points) to 6.2 min (bands at 424 k-points) on 16 vCPUs (AMD EPYC), summing to 62 min.", "BoltzTraP2, band interpolation and Boltzmann transport, 5 runs (22 atoms, 22 bands): from 4 s (50 irreducible k-points) to 44 s (2,541 irreducible k-points) on 4 vCPUs (AMD EPYC), summing to 67 s.", "Together these used 17 vCPU-hours."]}}